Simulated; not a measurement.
{"series": "Ions by the loss of Cl from TaClₙ(OEt), in the gas", "what_changes": "the number of Cl ligands, n", "about": "These values are gathered from the members' own records, and the series may have further members that aren't given here. A pair of members is compared in the methods that have both. The methods disagree on it if two put it in opposite orders, each by more than any stated margin, and it's otherwise too close to tell if one is within that margin. Signs are counted likewise. A percentage is null where the mean size is within the margin. Agreement between methods doesn't show that they're right.", "quantities": [{"quantity": "the threshold at 0 K of dissociative attachment, with the electron on what is lost, in eV", "methods_and_checks": ["A threshold is the least energy that an electron has to bring for the parts at rest, with no barrier or resonance calculated, and a negative one means that the step gives out energy. Single points in PySCF, in a triple-zeta basis with diffuse functions (quadruple zeta for CCSD(T)), on ωB97X-D3(BJ) structures, with a shared spin–orbit shift and, unless the value is vertical, zero-point energy. A member may never have been made. Each ion has the lowest form that any start reached. Other isomers weren't searched for, and may lie lower. Thresholds of attachment aren't checked against measurements."], "members": [{"member": "e⁻ + TaCl(OEt) → Ta(OEt) + Cl⁻", "note": "The methods disagree on the spin of TaCl(OEt): the quartet is lower in PBE0-D3(BJ) and r²SCAN-D4, by up to 0.14 eV. The relaxed TaCl(OEt) is taken as the doublet in every method. In ωB97M-V, TaCl(OEt) is a mixture of spins (⟨S²⟩ is 0.96, against 0.75 for a pure doublet), and no energy is corrected for that. Its own record has more doubts.", "ωB97M-V": 1.84, "PBE0-D3(BJ)": 1.9, "r²SCAN-D4": 2.14, "B2GP-PLYP-D3(BJ)": 1.97, "CCSD(T)": 1.79}, {"member": "e⁻ + TaCl2(OEt) → TaCl(OEt) + Cl⁻", "note": "The methods disagree on the spin of TaCl(OEt): the quartet is lower in PBE0-D3(BJ) and r²SCAN-D4, by up to 0.14 eV. The relaxed TaCl(OEt) is taken as the doublet in every method. In ωB97M-V, TaCl2(OEt) is a mixture of spins (⟨S²⟩ is 0.25, against 0.00 for a pure singlet), and no energy is corrected for that. Its own record has more doubts.", "ωB97M-V": 1.13, "PBE0-D3(BJ)": 1.24, "r²SCAN-D4": 1.25, "B2GP-PLYP-D3(BJ)": 1.26, "CCSD(T)": 1.22}, {"member": "e⁻ + TaCl3(OEt) → TaCl2(OEt) + Cl⁻", "note": "In ωB97M-V, TaCl2(OEt) is a mixture of spins (⟨S²⟩ is 0.25, against 0.00 for a pure singlet), and no energy is corrected for that.", "ωB97M-V": 0.64, "PBE0-D3(BJ)": 0.84, "r²SCAN-D4": 0.85, "B2GP-PLYP-D3(BJ)": 0.82, "CCSD(T)": 0.61}, {"member": "e⁻ + TaCl4(OEt) → TaCl3(OEt) + Cl⁻", "ωB97M-V": 0.24, "PBE0-D3(BJ)": 0.38, "r²SCAN-D4": 0.45, "B2GP-PLYP-D3(BJ)": 0.5}], "agreement": {"margin": 0.05, "all methods": {"on_each_member's_sign": {"agree": 4, "disagree": 0}, "on_each_pair's_order": {"agree": 6, "disagree": 0}}, "PBE0-D3(BJ) against ωB97M-V": {"on_each_member's_sign": {"agree": 4, "disagree": 0}, "on_each_pair's_order": {"agree": 6, "disagree": 0}, "mean_difference": 0.127, "mean_absolute_difference_as_percent_of_the_mean_size": 13.2, "mean_absolute_difference_in_changes_between_members_as_percent_of_their_mean_size": 8.5}, "r²SCAN-D4 against ωB97M-V": {"on_each_member's_sign": {"agree": 4, "disagree": 0}, "on_each_pair's_order": {"agree": 6, "disagree": 0}, "mean_difference": 0.21, "mean_absolute_difference_as_percent_of_the_mean_size": 21.8, "mean_absolute_difference_in_changes_between_members_as_percent_of_their_mean_size": 10.2}, "B2GP-PLYP-D3(BJ) against ωB97M-V": {"on_each_member's_sign": {"agree": 4, "disagree": 0}, "on_each_pair's_order": {"agree": 6, "disagree": 0}, "mean_difference": 0.175, "mean_absolute_difference_as_percent_of_the_mean_size": 18.2, "mean_absolute_difference_in_changes_between_members_as_percent_of_their_mean_size": 8.3}, "CCSD(T) against ωB97M-V": {"on_each_member's_sign": {"agree": 3, "disagree": 0}, "on_each_pair's_order": {"agree": 3, "disagree": 0}, "mean_difference": 0.00333, "mean_absolute_difference_as_percent_of_the_mean_size": 4.7, "mean_absolute_difference_in_changes_between_members_as_percent_of_their_mean_size": 11.7}}}, {"quantity": "the threshold at 0 K of dissociative ionisation, in eV", "methods_and_checks": ["A threshold is the least energy that an electron has to bring for the parts at rest, with no barrier or resonance calculated, and a negative one means that the step gives out energy. Single points in PySCF, in a triple-zeta basis with diffuse functions (quadruple zeta for CCSD(T)), on ωB97X-D3(BJ) structures, with a shared spin–orbit shift and, unless the value is vertical, zero-point energy. A member may never have been made. Each ion has the lowest form that any start reached. Other isomers weren't searched for, and may lie lower. The check that follows covers only the members that are marked as within it. On 16 measured thresholds of dissociative ionisation (of halomethanes, three hydrides and three carbonyls), ωB97M-V is off by a mean of 0.25 eV (2.1%), which passes the limit of 3% that was set beforehand, as do its trends."], "members": [{"member": "e⁻ + TaCl(OEt) → Ta(OEt)⁺ + Cl + 2 e⁻", "note": "The methods disagree on the spin of TaCl(OEt): the quartet is lower in PBE0-D3(BJ) and r²SCAN-D4, by up to 0.14 eV. The relaxed TaCl(OEt) is taken as the doublet in every method. In ωB97M-V, TaCl(OEt) is a mixture of spins (⟨S²⟩ is 0.96, against 0.75 for a pure doublet), and no energy is corrected for that. Its own record has more doubts.", "ωB97M-V": 11.98, "PBE0-D3(BJ)": 11.66, "r²SCAN-D4": 11.83, "B2GP-PLYP-D3(BJ)": 11.83, "CCSD(T)": 11.87}, {"member": "e⁻ + TaCl2(OEt) → TaCl(OEt)⁺ + Cl + 2 e⁻", "note": "In ωB97M-V, TaCl2(OEt) is a mixture of spins (⟨S²⟩ is 0.25, against 0.00 for a pure singlet), and no energy is corrected for that. The singlet of TaCl(OEt)⁺ lies too close to its triplet to be sure of its spin.", "ωB97M-V": 11.92, "PBE0-D3(BJ)": 11.71, "r²SCAN-D4": 11.79, "B2GP-PLYP-D3(BJ)": 11.78, "CCSD(T)": 11.91}, {"member": "e⁻ + TaCl3(OEt) → TaCl2(OEt)⁺ + Cl + 2 e⁻", "ωB97M-V": 11.12, "PBE0-D3(BJ)": 11.07, "r²SCAN-D4": 11.09, "B2GP-PLYP-D3(BJ)": 11.01, "CCSD(T)": 10.99}, {"member": "e⁻ + TaCl4(OEt) → TaCl3(OEt)⁺ + Cl + 2 e⁻", "ωB97M-V": 10.25, "PBE0-D3(BJ)": 10.21, "r²SCAN-D4": 10.24, "B2GP-PLYP-D3(BJ)": 10.19}], "agreement": {"margin": 0.05, "all methods": {"on_each_member's_sign": {"agree": 4, "disagree": 0}, "on_each_pair's_order": {"agree": 5, "disagree": 0, "too_close_to_tell": 1}}, "PBE0-D3(BJ) against ωB97M-V": {"on_each_member's_sign": {"agree": 4, "disagree": 0}, "on_each_pair's_order": {"agree": 5, "disagree": 0, "too_close_to_tell": 1}, "mean_difference": -0.155, "mean_absolute_difference_as_percent_of_the_mean_size": 1.4, "mean_absolute_difference_in_changes_between_members_as_percent_of_their_mean_size": 16.7}, "r²SCAN-D4 against ωB97M-V": {"on_each_member's_sign": {"agree": 4, "disagree": 0}, "on_each_pair's_order": {"agree": 5, "disagree": 0, "too_close_to_tell": 1}, "mean_difference": -0.08, "mean_absolute_difference_as_percent_of_the_mean_size": 0.7, "mean_absolute_difference_in_changes_between_members_as_percent_of_their_mean_size": 8.7}, "B2GP-PLYP-D3(BJ) against ωB97M-V": {"on_each_member's_sign": {"agree": 4, "disagree": 0}, "on_each_pair's_order": {"agree": 5, "disagree": 0, "too_close_to_tell": 1}, "mean_difference": -0.115, "mean_absolute_difference_as_percent_of_the_mean_size": 1.0, "mean_absolute_difference_in_changes_between_members_as_percent_of_their_mean_size": 5.0}, "CCSD(T) against ωB97M-V": {"on_each_member's_sign": {"agree": 3, "disagree": 0}, "on_each_pair's_order": {"agree": 2, "disagree": 0, "too_close_to_tell": 1}, "mean_difference": -0.0833, "mean_absolute_difference_as_percent_of_the_mean_size": 0.7, "mean_absolute_difference_in_changes_between_members_as_percent_of_their_mean_size": 14.0}}}, {"quantity": "the threshold at 0 K of dissociative attachment, with the electron on what remains, in eV", "methods_and_checks": ["A threshold is the least energy that an electron has to bring for the parts at rest, with no barrier or resonance calculated, and a negative one means that the step gives out energy. Single points in PySCF, in a triple-zeta basis with diffuse functions (quadruple zeta for CCSD(T)), on ωB97X-D3(BJ) structures, with a shared spin–orbit shift and, unless the value is vertical, zero-point energy. A member may never have been made. Each ion has the lowest form that any start reached. Other isomers weren't searched for, and may lie lower. Thresholds of attachment aren't checked against measurements."], "members": [{"member": "e⁻ + TaCl(OEt) → Ta(OEt)⁻ + Cl", "note": "The methods disagree on the spin of TaCl(OEt): the quartet is lower in PBE0-D3(BJ) and r²SCAN-D4, by up to 0.14 eV. The relaxed TaCl(OEt) is taken as the doublet in every method. In ωB97M-V, TaCl(OEt) is a mixture of spins (⟨S²⟩ is 0.96, against 0.75 for a pure doublet), and no energy is corrected for that.", "ωB97M-V": 5.14, "PBE0-D3(BJ)": 5.01, "r²SCAN-D4": 5.18, "B2GP-PLYP-D3(BJ)": 5.23, "CCSD(T)": 4.99}, {"member": "e⁻ + TaCl2(OEt) → TaCl(OEt)⁻ + Cl", "note": "The methods disagree on the spin of TaCl(OEt)⁻: the singlet is lower in r²SCAN-D4, by up to 0.10 eV. The relaxed TaCl(OEt)⁻ is taken as the triplet in every method. In ωB97M-V, TaCl2(OEt) is a mixture of spins (⟨S²⟩ is 0.25, against 0.00 for a pure singlet), and no energy is corrected for that.", "ωB97M-V": 3.88, "PBE0-D3(BJ)": 3.95, "r²SCAN-D4": 4.21, "B2GP-PLYP-D3(BJ)": 3.93, "CCSD(T)": 3.83}, {"member": "e⁻ + TaCl3(OEt) → TaCl2(OEt)⁻ + Cl", "ωB97M-V": 3.5, "PBE0-D3(BJ)": 3.64, "CCSD(T)": 3.36}, {"member": "e⁻ + TaCl4(OEt) → TaCl3(OEt)⁻ + Cl", "note": "ωB97M-V lies 0.31 eV outside the other functionals' range for this value, so the main value is unsure. In smaller compounds of transition metals where it did so, CCSD(T) usually lay towards the others. In ωB97M-V, TaCl3(OEt)⁻ is a mixture of spins (⟨S²⟩ is 0.18, against 0.00 for a pure singlet), and no energy is corrected for that.", "ωB97M-V": 2.21, "PBE0-D3(BJ)": 2.52, "r²SCAN-D4": 2.62, "B2GP-PLYP-D3(BJ)": 2.54}]}]}